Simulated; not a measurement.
{"formula": "Ba2ZrSnO6", "space_group": "Fm-3m", "property": "electric field gradients and quadrupole couplings", "method": {"name": "r²SCAN", "program": "dft", "known_error": "In our tests on 74 crystals, 83 quadrupole couplings of various elements lay typically 10% from the measured ones, and within 25% four times in five, though small ones can be far off."}, "notes": ["The gradients are for atoms at rest. Vzz is the tensor's principal value of largest size. A coupling is the size of eQVzz/h, for the isotope's tabulated quadrupole moment Q (Stone, IAEA, INDC(NDS)-0833, 2021).", "Spin–orbit coupling is left out, which can move the gradients at and beside Sn. In our tests it moved some heavy elements' by next to nothing, and Bi's in Bi₂Se₃ by over half.", "The remaining notes are on the crystal's structure and ground state.", "The gap in r²SCAN is typically 20 to 30% too narrow, by our tests."], "values": {"sites": {"Ba": {"Vzz_1e21_V_per_m2": 0.0}, "Zr": {"Vzz_1e21_V_per_m2": 0.0}, "Sn": {"Vzz_1e21_V_per_m2": 0.0}, "O": {"Vzz_1e21_V_per_m2": 4.83, "asymmetry": 0.0, "Vzz_axis": "along ⟨100⟩ (along its bonds to Sn and Zr)", "isotope": "17O", "quadrupole_coupling_size_MHz": 2.99, "highest_NQR_line_MHz": 0.897}}}, "structure": {"cell": {"a": 8.332}, "sites": [["Ba", "8c", 0.25, 0.25, 0.25], ["Zr", "4a", 0, 0, 0], ["Sn", "4b", 0.5, 0.5, 0.5], ["O", "24e", 0.2514, 0, 0]], "relaxed_in": "r²SCAN", "starting_structure": "a calculated one from the Materials Project"}, "ground_state": {"method": "r²SCAN", "program": "dft", "energy_above_hull_meV_per_atom": 0, "magnetic_order": "none"}, "notes_on_the_results": {"notes": ["Among the atoms of O, Vzz lies along 3 different directions.", "By Löwdin's projections, O's p orbital along the axis of Vzz holds 1.59 electrons, and the two across it 1.72 each on average. These counts move charge from anions to cations, so they compare only between sites with like neighbours, and to about 0.03 electron. In our tests an imbalance of under 0.2 electron followed the gradient poorly."]}, "run_times": {"this_property": ["r²SCAN single point with electric field gradients (10 atoms, 7×7×7 k-mesh): 5 s on 4 vCPUs (AMD EPYC).", "r²SCAN single point (10 atoms, 7×7×7 k-mesh): 6 s on 4 vCPUs (AMD EPYC).", "Together these used 44 vCPU-seconds."]}}